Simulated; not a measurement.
{"formula": "HfNiRhPt", "space_group": "Pmmm", "property": "magnetic moments under pressure", "method": {"name": "r²SCAN, from cells of slightly less and more volume with the shape and atoms relaxed, at 0 K", "program": "dft", "known_error": "In our tests of r²SCAN on three strongly magnetic metals, the net moment's fall with pressure was within 12% of the measured one in two of them, but three times too small in YFe₂, and in 29 crystals whose d ln m/d ln V was 1 or more, another meta-GGA found no magnetic order in half, and typically differed by a factor of two in the rest."}, "notes": ["The values leave out spin–orbit coupling.", "The remaining notes are on the crystal's structure and ground state.", "r²SCAN can give a metal moments that are too large, or that the real one lacks, and can choose the wrong order."], "structure": {"cell": {"a": 3.793, "b": 3.856, "c": 4.007}, "sites": [["Hf", "1a", 0, 0, 0], ["Ni", "1g", 0, 0.5, 0.5], ["Rh", "1f", 0.5, 0.5, 0], ["Pt", "1d", 0.5, 0, 0.5]], "relaxed_in": "r²SCAN", "starting_structure": "a calculated one from the Alexandria database"}, "values": {"log_moment_slope_with_log_volume": 1.7, "hydrostatic_bulk_modulus_GPa": 226}, "ground_state": {"method": "r²SCAN", "program": "dft", "energy_above_hull_meV_per_atom": 0, "magnetic_order": "ferromagnetic"}, "notes_on_the_results": {"notes": ["With 2% less and more volume (steps of 0.02 in ln V), and the shape and atoms relaxed, in the same magnetic order, the pressure changes by +4.73 and −4.30 GPa, which is a bulk modulus of 226 GPa. Each 1% of volume changes a by 0.28%, b by 0.38% and c by 0.34%.", "The integral of the spin density's size, which is 0.27 μB per atom, changes by −3.33% when squeezed and by +3.48% when stretched, so d ln m/d ln V is 1.70. The net moment changes by −0.013 and +0.014 μB per formula unit."]}, "run_times": {"this_property": ["r²SCAN relaxation in a fixed cell, 6 runs (4 atoms, 3,456 k-points, spin-polarised, 1 step): 16 to 20 s each on 16 vCPUs (AMD EPYC), summing to 1.8 min."]}}